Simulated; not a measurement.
{"formula": "Ba2Cu2CoO2S2", "space_group": "I4/mmm", "property": "band gap", "method": {"name": "HSE06, without phonons or spin–orbit coupling", "program": "dft", "known_error": "In our tests on 44 magnetic insulators of 3d metals, HSE06 missed the measured gap, mostly an edge of absorption, by 0.7 eV on average, and was usually too wide."}, "notes": ["Whether the gap is direct is judged in the zone of the magnetic cell, which is twice as large as the crystal's primitive cell and folds its bands.", "The remaining notes are on the crystal's structure and ground state.", "r²SCAN can choose the wrong magnetic order, or give one to a crystal that really has none.", "r²SCAN puts the magnetic metals Cr, Fe and Co too low in energy beside many of their compounds, so this crystal's energy above the hull may be too high."], "caution": "The crystal's structure or ground state is in some doubt; see the notes after the results.", "structure": {"cell": {"a": 4.006, "c": 19.366}, "sites": [["Ba", "4e", 0, 0, 0.4036], ["Cu", "4d", 0, 0.5, 0.25], ["Co", "2a", 0, 0, 0], ["O", "4c", 0, 0.5, 0], ["S", "4e", 0, 0, 0.1812]], "relaxed_in": "r²SCAN", "starting_structure": "a calculated one from the Materials Project"}, "values": {"band_gap_eV": 2.36, "gap_type": "direct", "least_direct_gap_eV": 2.36}, "ground_state": {"method": "r²SCAN", "program": "dft", "energy_above_hull_meV_per_atom": 90, "band_gap_eV": 0.93, "magnetic_order": "antiferromagnetic"}, "notes_on_the_results": {"notes": ["The remaining notes are on the crystal's structure and ground state.", "In its magnetic order, a distortion strains the crystal by up to 0.9%, which is averaged out in the structure that is given."]}, "run_times": {"this_property": ["HSE06 single point with band energies (18 atoms, 24 k-points, bands at 2 k-points, spin-polarised): 65 s on 16 vCPUs (AMD EPYC)."]}}